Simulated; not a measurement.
{"formula": "GeO2", "space_group": "Ama2", "property": "band gap", "method": {"name": "HSE06, without phonons or spin–orbit coupling, but for the values that name the coupling", "program": "dft"}, "notes": ["Coordinates of k are in the reciprocal axes of the conventional cell."], "values": {"band_gap_eV": 5.72, "gap_type": "indirect", "valence_top_at": "zone-boundary point k = (0, 1, 0)", "conduction_bottom_at": "Γ", "least_direct_gap_eV": 5.81, "least_direct_gap_at": "Γ", "band_gap_with_spin_orbit_eV": 5.72}, "measured": ["Measured on GeO2 (rutile, P42/mnm): band gap 4.68 eV.", "Measured on GeO2 (rutile, P42/mnm): band gap 4.6 eV.", "Measured on GeO2 (rutile, P42/mnm): band gap 4.68 eV (10 K, optical absorption).", "Measured on GeO2 (amorphous): optical gap 5.63 eV."], "structure": {"cell": {"a": 8.597, "b": 8.957, "c": 5.077}, "sites": [["Ge", "8c", 0.0637, 0.1642, 0], ["O", "4a", 0, 0, 0.1516], ["O", "4b", 0.25, 0.1524, 0.8664], ["O", "8c", 0.0639, 0.3032, 0.2396]], "relaxed_in": "r²SCAN", "starting_structure": "a calculated one from the Alexandria database"}, "ground_state": {"method": "r²SCAN", "program": "dft", "energy_above_hull_meV_per_atom": 80, "band_gap_eV": 4.48, "magnetic_order": "none"}, "notes_on_the_results": {"notes": ["Spin–orbit coupling doesn't change the gap in r²SCAN on this structure, and so is taken not to change HSE06's.", "The remaining notes are on the crystal's structure and ground state.", "The crystal lies 80 meV per atom above another structure of this formula, one from the Materials Project in space group P4_2/mnm."], "on_the_method": {"known_error": "In our tests on crystals other than halides to which it gave 4 to 6 eV, HSE06 missed 14 measured band gaps by 0.4 eV on average, nearly always too narrow, and 28 edges of absorption by as much, either way."}}, "run_times": {"this_property": ["HSE06 single point (12 atoms, 32 k-points): 14 s on 16 vCPUs (AMD EPYC).", "r²SCAN+SOC single point with band energies (12 atoms, 48 k-points, with a search for the band edges over many further k-points): 32 s on 16 vCPUs (AMD EPYC).", "Together these used 12 vCPU-minutes.", "Of these, the runs added for a study of the band edges with spin–orbit coupling (methods run: r²SCAN+SOC) used 8.5 vCPU-minutes.", "A calculation may also rest on runs that weren't added for it."]}}